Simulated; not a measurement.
{"formula": "PtTeICl", "space_group": "P2_1/m", "property": "band gap", "method": {"name": "HSE06, without phonons or spin–orbit coupling, but for the values that name the coupling", "program": "dft", "known_error": "We have no test on such crystals, and in our tests on nine compounds of Pd, Pt or Ir without moments, none an oxide, fluoride or chloride, HSE06 missed the measured gap by 0.3 eV on average, either way."}, "notes": ["HSE06's band edges were sought on its k-mesh, at points where the ground state's bands lie at or near their edges, and where its own levels pointed to a narrower gap. So a place that symmetry doesn't fix is usually taken from those bands, and is only rough.", "The change that spin–orbit coupling makes to the gap is from HSE06 made self-consistent with it.", "Coordinates of k are in the reciprocal axes of the conventional cell."], "structure": {"cell": {"a": 7, "b": 3.962, "c": 7.857, "beta": 107.7}, "sites": [["Pt", "2e", 0.2468, 0.25, 0.0097], ["Te", "2e", 0.9795, 0.25, 0.1804], ["I", "2e", 0.4938, 0.25, 0.793], ["Cl", "2e", 0.8086, 0.25, 0.5577]], "relaxed_in": "r²SCAN+rVV10", "starting_structure": "a calculated one, made by putting other elements into a structure from the Materials Project or the Crystallography Open Database and relaxing it with the learned potential PET-OMat"}, "values": {"band_gap_eV": 0.62, "gap_type": "indirect", "valence_top_at": "Γ", "conduction_bottom_at": "near k = (0, 0.45, 0)", "least_direct_gap_eV": 1.15, "least_direct_gap_at": "near k = (0.2, 0.18, 0.31)", "band_gap_with_spin_orbit_eV": 0.51, "least_direct_gap_with_spin_orbit_eV": 1.07}, "ground_state": {"method": "r²SCAN+rVV10", "program": "dft", "energy_above_hull_meV_per_atom": 1, "band_gap_eV": 0.37, "band_gap_with_spin_orbit_eV": 0.28, "magnetic_order": "none"}, "notes_on_the_results": {"notes": ["The remaining notes are on the crystal's structure and ground state.", "The crystal's relaxation began in space group P-1 with 8 atoms in the primitive cell, and ended within 0.03 Å of the higher symmetry of space group P2_1/m."]}, "run_times": {"this_property": ["HSE06 single point with band energies, 2 runs (8 atoms): 8 s (24 k-points, bands at 2 k-points) and 66 s (72 k-points, bands at 5 k-points) on 16 vCPUs.", "HSE06 single point (8 atoms, 72 k-points): 41 s on 16 vCPUs (Intel Xeon).", "HSE06+SOC single point with band energies (8 atoms, 24 k-points, bands at 2 k-points): 2.2 min on 16 vCPUs (Intel Xeon).", "Together these used 67 vCPU-minutes."]}}